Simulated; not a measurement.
{"formula": "AgRh5Se8", "space_group": "F-43m", "property": "band gap", "method": {"name": "HSE06, without phonons or spin–orbit coupling", "program": "dft", "known_error": "In our tests HSE06 left no gap in two magnets that are measured to have one of about 1 eV or more."}, "notes": ["The calculation keeps the crystal's symmetry, so it could miss a gap that needs orbitals or charges to order, or atoms to pair.", "Spin–orbit coupling, which is left out, can open a gap in a partly filled 4d or 5d shell.", "An atomic sphere holds only a third to three quarters of a 4d or 5d ion's spin.", "The remaining notes are on the crystal's structure and ground state.", "r²SCAN can give a metal moments that are too large, or that the real one lacks, and can choose the wrong order."], "caution": "The crystal's structure or ground state is in some doubt; see the notes after the results.", "structure": {"cell": {"a": 10.461}, "sites": [["Ag", "4a", 0, 0, 0], ["Rh", "4c", 0.25, 0.25, 0.25], ["Rh", "16e", 0.626, 0.626, 0.626], ["Se", "16e", 0.3848, 0.3848, 0.3848], ["Se", "16e", 0.86, 0.86, 0.86]], "relaxed_in": "r²SCAN", "starting_structure": "a calculated one from the Alexandria database"}, "values": {"band_gap_eV": 0.0, "sizes_of_the_largest_moments_within_atomic_spheres_μB": {"Rh": 1.15}}, "ground_state": {"method": "r²SCAN", "program": "dft", "energy_above_hull_meV_per_atom": 43, "band_gap_eV": 0.0, "magnetic_order": "antiferromagnetic"}, "notes_on_the_results": {"notes": ["The remaining notes are on the crystal's structure and ground state.", "The ground state leaves out spin–orbit coupling, which is strong on Rh, and can change or remove the moments, and with them the order and any gap."]}, "run_times": {"this_property": ["HSE06 single point with band energies, 2 runs (28 atoms, 18 k-points, bands at 8 k-points, spin-polarised): 2.0 to 2.3 min each on 32 vCPUs (AMD EPYC).", "PBEsol+U single point, 4 runs (28 atoms, 4 k-points, spin-polarised): 15 to 18 s each on 4 vCPUs, summing to 66 s.", "PBEsol+U search for the lowest filling of the orbitals (28 atoms, 4 k-points, spin-polarised, light settings): 25 s on 4 vCPUs (AMD EPYC).", "Together these used 2.4 vCPU-hours."]}}